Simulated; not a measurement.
{"formula": "Cd2TeS", "space_group": "R3m", "property": "Seebeck coefficient against doping and temperature", "of": {"carriers": "holes"}, "method": {"name": "Boltzmann equation at a constant relaxation time, on HSE06's bands with spin–orbit coupling, as our own script fitted them to its levels and r²SCAN's", "program": "The DFT code and BoltzTraP2 26.3.1", "known_error": "In our tests on 16 doped crystals with gaps under 1 eV in r²SCAN, it missed 66 measured coefficients by 20 μV/K in the median, and nine in ten by under 70."}, "notes": ["BoltzTraP2 interpolated the bands from 131 k-points that symmetry leaves distinct, and misses further points near the edges by about 1 meV.", "The undoped values hang on the gap, and the coefficient above all on the assumption that electrons and holes have the same relaxation time. At 300 and 600 K they hold only for a perfect crystal, since a real one's defects can outnumber so few carriers. At 300 K the coefficient can be tens of μV/K off, since the sums count no state over 18 kT from the Fermi level.", "Each mass is that of one parabolic band with as many holes and the same conductivity or Seebeck coefficient. Those are of the holes alone, and count the undoped crystal's own among them.", "While one sign of carrier conducts, the coefficient depends on how the relaxation time changes with energy, and not on its length. The second set of values has scattering in proportion to the density of states, which in doped crystals missed measurements by more, nearly always falling short, and sometimes had the wrong sign.", "The highest power factor is sought among the dopings of 10¹⁷ to 10²¹ per cm³ that give the coefficient the carriers' own sign, and leave the Fermi level within 0.5 eV of the gap.", "Doping only moves the Fermi level in the static crystal's bands, which is crude at 10²¹ per cm³. Phonon drag and polarons are left out, and whether the crystal can be so doped or so heated isn't calculated.", "The remaining notes are on the crystal's structure and ground state.", "The ground state's two gaps alone don't show whether spin–orbit coupling has inverted the bands.", "With spin–orbit coupling a gap in r²SCAN+rVV10 is usually too narrow, unless the bands are inverted, so it needn't be nearer the real one than the gap without."], "caution": "Some of these results are doubtful; see the notes after them.", "structure": {"cell": {"a": 4.365, "c": 21.5}, "sites": [["Cd", "3a", 0, 0, 0], ["Cd", "3a", 0, 0, 0.4827], ["Te", "3a", 0, 0, 0.6138], ["S", "3a", 0, 0, 0.1175]], "relaxed_in": "r²SCAN+rVV10", "starting_structure": "a calculated one from the Alexandria database"}, "values": {"net_doping_per_cm3": [1e+18, 1e+19, 1e+20, 1e+21], "seebeck_coefficient_microvolt_per_K": {"300 K": [403, 216, 80, 18], "600 K": [501, 311, 136, 38], "900 K": [204, 358, 179, 61]}, "seebeck_coefficient_with_scattering_by_density_of_states_microvolt_per_K": {"300 K": [327, 146, 40, 0], "600 K": [400, 241, 84, 4], "900 K": [-263, 248, 122, 12]}, "seebeck_coefficient_by_axis_microvolt_per_K": {"a": {"300 K": [403, 217, 80, 17], "600 K": [504, 312, 137, 37], "900 K": [290, 360, 179, 60]}, "c": {"300 K": [382, 191, 34, 54], "600 K": [385, 268, 96, 94], "900 K": [-436, 196, 162, 122]}}, "conductivity_over_relaxation_time_1e18_per_ohm_m_s": {"300 K": [0.09, 0.86, 6.6, 30], "600 K": [0.071, 0.69, 5.9, 30], "900 K": [0.1, 0.58, 5.2, 30]}, "conductivity_over_relaxation_time_by_axis_1e18_per_ohm_m_s": {"a": {"300 K": [0.13, 1.3, 9.8, 44], "600 K": [0.1, 1.0, 8.7, 44], "900 K": [0.14, 0.86, 7.7, 44]}, "c": {"300 K": [0.0064, 0.059, 0.29, 1.4], "600 K": [0.0041, 0.037, 0.23, 1.5], "900 K": [0.037, 0.03, 0.2, 1.6]}}, "undoped_seebeck_coefficient_microvolt_per_K": {"300 K": -357, "600 K": -208, "900 K": -160}, "undoped_seebeck_coefficient_with_scattering_by_density_of_states_microvolt_per_K": {"300 K": -907, "600 K": -491, "900 K": -343}, "undoped_seebeck_coefficient_by_axis_microvolt_per_K": {"a": {"300 K": -149, "600 K": -85, "900 K": -67}, "c": {"300 K": -1031, "600 K": -587, "900 K": -435}}, "undoped_conductivity_over_relaxation_time_1e18_per_ohm_m_s": {"300 K": 1e-05, "600 K": 0.009, "900 K": 0.11}, "undoped_conductivity_over_relaxation_time_by_axis_1e18_per_ohm_m_s": {"a": {"300 K": 1.2e-05, "600 K": 0.01, "900 K": 0.12}, "c": {"300 K": 7.4e-06, "600 K": 0.0066, "900 K": 0.082}}, "undoped_carriers_of_each_sign_per_cm3": {"300 K": 37000000000000.0, "600 K": 3.7e+16, "900 K": 5e+17}, "fermi_level_below_the_valence_band_top_eV": {"300 K": [-0.05, 0.01, 0.12, 0.46], "600 K": [-0.18, -0.05, 0.1, 0.46], "900 K": [-0.31, -0.14, 0.06, 0.44]}, "conductivity_mass_in_electron_masses": {"300 K": [0.31, 0.33, 0.43, 0.95], "600 K": [0.4, 0.41, 0.48, 0.95], "900 K": [0.48, 0.49, 0.55, 0.95]}, "seebeck_mass_in_electron_masses": {"300 K": [0.49, 0.51, 0.6, 0.59], "600 K": [0.55, 0.56, 0.57, 0.64], "900 K": [0.57, 0.57, 0.57, 0.69]}, "highest_power_factor_over_relaxation_time_1e10_W_per_m_K2_s": {"300 K": 4.9, "600 K": 11, "900 K": 17}, "doping_at_that_power_factor_per_cm3": {"300 K": 4e+19, "600 K": 7e+19, "900 K": 1e+20}, "seebeck_coefficient_at_that_power_factor_microvolt_per_K": {"300 K": 128, "600 K": 160, "900 K": 165}, "gap_of_these_bands_eV": 0.59}, "ground_state": {"method": "r²SCAN+rVV10", "program": "dft", "energy_above_hull_meV_per_atom": 52, "magnetic_order": "none"}, "notes_on_the_results": {"notes": ["The bands are r²SCAN's, corrected by a fit to HSE06's own levels at 56 k-points. Near the edges the fit misses a point that is left out of it by about 1 meV, on average.", "The bands have a gap of 0.59 eV, against a gap of 0.22 eV in r²SCAN with spin–orbit coupling.", "Within 0.3 eV of their top, the valence bands have maxima at Γ (one valley).", "The undoped crystal's own electrons and holes change the coefficient by 10 μV/K or more up to 10¹⁸ per cm³ at 900 K, and the second set's often at heavier doping and lower temperature too. Those values hang on the gap, and on giving electrons and holes the same relaxation time.", "The values without an axis are for grains of all orientations side by side. It can conduct under 5% as well along c as it does at best, so the coefficient there is of little use, and a few carriers of the other sign can set it.", "The remaining notes are on the crystal's structure and ground state.", "Another structure of this formula, one from Alexandria in space group I-42d, lies 33 meV per atom below the crystal.", "In r²SCAN+rVV10, a gap as narrow as this crystal's is often half the real one, or less."]}, "run_times": {"this_property": ["r²SCAN single point, 2 runs (4 atoms): 6 s (108 k-points) and 10 s (392 k-points) on 4 vCPUs (AMD EPYC).", "r²SCAN single point with band energies, 2 runs (4 atoms, 196 k-points): 8 s (bands at 3 k-points) and 15 s (bands at 98 k-points) on 4 vCPUs (AMD EPYC).", "r²SCAN+SOC single point with band energies, 5 runs (4 atoms, 196 k-points): from 23 s (bands at 8 k-points) to 45 s (bands at 47 k-points) on 4 vCPUs (Intel Xeon), summing to 2.7 min.", "r²SCAN+SOC single point with band energies (4 atoms, 196 k-points, bands at 52 k-points): 15 s on 16 vCPUs (Intel Xeon).", "Gaussian-process model of a hybrid's correction to the bands, 3 runs: 1 s each on 4 vCPUs (Intel Xeon), summing to 3 s.", "HSE06+SOC single point with band energies, 2 runs (4 atoms, 49 k-points, light settings): 2.1 min (bands at 20 k-points) and 2.6 min (bands at 28 k-points) on 16 vCPUs (Intel Xeon).", "BoltzTraP2, band interpolation and Boltzmann transport (4 atoms, 6 bands, 131 irreducible k-points): 10 s on 4 vCPUs (Intel Xeon).", "BoltzTraP2, band interpolation and search for valleys (4 atoms, 6 bands, 131 irreducible k-points): 10 s on 4 vCPUs (Intel Xeon).", "Together these used 93 vCPU-minutes."]}}